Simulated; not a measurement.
{"formula": "U2Rh2Sn", "space_group": "P4/mbm", "property": "plasma frequency and Fermi velocity", "method": {"name": "r²SCAN", "program": "The DFT code and BoltzTraP2 26.3.1", "known_error": "In our tests on 28 metals, its plasma frequencies missed the measured ones by 13% in the median and were mostly too high, most of all in the magnets Fe and FeSn, at 1.7 and 2.6 times the measured."}, "notes": ["BoltzTraP2 interpolated the bands from 1352 irreducible k-points. The sums over the Fermi surface are at 300 K, without spin–orbit coupling. The plasma frequency is Drude's, unscreened. All electrons are taken to have one mean free path λ, which isn't calculated. Correlations that make electrons heavier are left out.", "In reality an actinide's 5f bands are much changed by spin–orbit coupling and by correlation, which are left out, so these figures are only a rough guide wherever those bands reach the Fermi level.", "These are the figures of the magnetic order that is given, and can change much with that order.", "The remaining notes are on the crystal's structure and ground state.", "A partly filled 5f shell has several states in r²SCAN, and a calculation can end in one that is up to 0.1 eV per atom above the lowest, with another gap and another ranking of the magnetic orders. In our tests, r²SCAN's volumes for metals with moments on uranium ran from 4% too small to 7% too large.", "DFT can miss strong correlation in the 5f bands of uranium, so the real states at the Fermi level may be quite different.", "r²SCAN can give a metal moments that are too large, or that the real one lacks, and can choose the wrong order."], "caution": "The crystal's structure or ground state is in some doubt; see the notes after the results.", "values": {"plasma_frequency_eV": 1.69, "rms_fermi_velocity_1e5_m_per_s": 1.49, "resistivity_times_mean_free_path_1e-16_ohm_m2": 31.1, "lowest_plasma_frequency_eV": 1.62, "highest_plasma_frequency_eV": 1.82, "resistivity_times_mean_free_path_along_best_axis_1e-16_ohm_m2": 24.6, "resistivity_times_mean_free_path_along_worst_axis_1e-16_ohm_m2": 35.8}, "structure": {"cell": {"a": 7.573, "c": 3.675}, "sites": [["U", "4g", 0.1728, 0.6728, 0], ["Rh", "4h", 0.3647, 0.8647, 0.5], ["Sn", "2b", 0, 0, 0.5]], "relaxed_in": "r²SCAN", "starting_structure": "a calculated one from the Materials Project"}, "ground_state": {"method": "r²SCAN", "program": "dft", "energy_above_hull_meV_per_atom": 32, "magnetic_order": "antiferromagnetic", "kind_of_order_is_decided_in_this_method": false}, "notes_on_the_results": {"notes": ["The plasma frequency is 1.62 eV in the ab plane and 1.82 along c, with a root mean square of 1.69. On their own k-mesh, these sums have 1.04 states per eV and atom at the Fermi level.", "The resistivity times λ is 35.8 × 10⁻¹⁶ Ω m² in the ab plane and 24.6 along c, with a harmonic mean of 31.1.", "The remaining notes are on the crystal's structure and ground state.", "The ground state's moments on uranium are the spins alone, without the orbital moments that spin–orbit coupling brings. The real moments on uranium, and their order, may be quite different, and in many such metals they vanish.", "The magnetic order is undecided, since the lowest states are too close to rank with confidence."]}, "run_times": {"this_property": ["r²SCAN single point with band energies, 18 runs (20 atoms, 256 k-points, spin-polarised): from 2.4 min (bands at 31 k-points) to 7.9 min (bands at 271 k-points) on 16 vCPUs (AMD EPYC), summing to 81 min.", "BoltzTraP2, band interpolation and Boltzmann transport, 5 runs (20 atoms, 36 bands): from 4 s (31 irreducible k-points) to 17 s (1,352 irreducible k-points) on 4 vCPUs, summing to 36 s.", "Together these used 22 vCPU-hours."]}}